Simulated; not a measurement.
{"formula": "Cu2MgGeTe4", "space_group": "I-42m", "property": "second-order optical susceptibility", "method": {"name": "r²SCAN perturbation theory to third order, for the electrons at low frequency with the ions held, on the structure from r²SCAN+rVV10", "program": "The DFT code, with our own scripts for the figures over directions", "known_error": "The error of these figures isn't known, since our tests against measurement counted no such run."}, "notes": ["The response has local fields but no excitons, and keeps r²SCAN's own gap, which is about 0.4 eV on its k-mesh, though a mesh can miss the band edges.", "Copper's filled 3d levels lie too high in r²SCAN, which often makes the gap far too narrow, so the electrons' response may be several times too large.", "A direction in square brackets is a lattice vector's.", "If spin–orbit coupling, which this response leaves out, makes the real gap narrower than r²SCAN's is without it, the electrons' response is probably larger, and if it closes or inverts the gap these values don't hold.", "The remaining notes are on the crystal's structure and ground state.", "The ground state's two gaps alone don't show whether spin–orbit coupling has inverted the bands.", "r²SCAN+rVV10 puts Cu's and Ag's filled d levels too high, so such a compound's gap is typically 0.6 to 1.1 eV too narrow, and can close.", "With spin–orbit coupling a gap in r²SCAN+rVV10 is usually too narrow, unless the bands are inverted, so it needn't be nearer the real one than the gap without."], "caution": "Some of these results are doubtful; see the notes after them.", "structure": {"cell": {"a": 6.142, "c": 11.887}, "sites": [["Cu", "4d", 0, 0.5, 0.25], ["Mg", "2a", 0, 0, 0], ["Ge", "2b", 0, 0, 0.5], ["Te", "8i", 0.2379, 0.2379, 0.3636]], "relaxed_in": "r²SCAN+rVV10", "starting_structure": "a calculated one from the Alexandria database"}, "values": {"powder_d_pm_per_V": null, "largest_d_with_pump_and_harmonic_polarised_alike_pm_per_V": null}, "ground_state": {"method": "r²SCAN+rVV10", "program": "dft", "energy_above_hull_meV_per_atom": 31, "magnetic_order": "none"}, "notes_on_the_results": {"notes": ["This run failed a check, so its figures are only in these notes, as calculated, and aren't given as values. In r²SCAN+rVV10 the least direct gap is only 0.42 eV, under our limit of 0.7 eV, below which a response of third order depends strongly on the gap, and may not be converged.", "d = χ⁽²⁾/2 in pm/V, with x, y and z along a, b and c: d₁₄ = −665, and symmetry gives the rest.", "Kurtz and Perry's root mean square over orientations, as for a powder, is 562 pm/V. With the pump and its harmonic polarised alike, d reaches 767 pm/V, along [221].", "The electrons' refractive index at low frequency is 3.407 for light polarised across c and 3.725 along it. Miller's ratio, the powder's d over the cube of the mean susceptibility of 11.4, is 0.383 pm/V. The run bounds its own numerical error at 0.50 pm/V in an entry of d."]}, "run_times": {"this_property": ["r²SCAN DFPT Raman tensors and χ⁽²⁾ with their ground state (8 atoms, 4×4×4 k-mesh, 9×9×9 k-mesh for the density and further k-points of its own for the field's response): 24 min on 16 vCPUs (AMD EPYC)."]}}